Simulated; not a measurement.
{"formula": "HfTe2", "space_group": "P-3m1", "property": "relaxed structure and ground state", "method": {"name": "r²SCAN0", "program": "dft", "in_general": "The crystal is relaxed with density functional theory in a plane-wave PAW code, using r²SCAN0, a hybrid of r²SCAN with a quarter of exact exchange, with spin. DFT starts from a learned potential's guess (PET-MAD or PET-OMat) where that lies near the starting structure, and from the starting structure too where the guess goes far. A few collinear magnetic orders are tried wherever a moment survives, and the relaxation keeps the starting symmetry unless such an order lowers it. All this is at 0 K, for perfectly ordered crystals, without zero-point energy, spin–orbit coupling, a Hubbard U or long-range dispersion forces. Here r²SCAN relaxes each crystal first and searches its magnetic orders. r²SCAN0 then relaxes it again on a coarser k-mesh, and its energy is corrected to the usual mesh by the change that r²SCAN shows between the two. In HSE06, where we tested it, that leaves an error of about 2 meV per atom in an insulator, and up to 20 in a metal. Where both functionals give a crystal no moments and a gap of over 0.15 eV, and r²SCAN shows that the coarser mesh displaces its structure, that is corrected in the same way.", "caveats": ["Spin–orbit coupling, which is left out, may narrow this gap. In our tests on 257 tellurides, pooled over methods from PBE and r²SCAN to hybrids and G₀W₀, it took 0.2 eV off the gap in the median, and up to 0.6."]}, "caution": "Some of these results are doubtful; see the notes after them.", "values": {"volume_Å3_per_atom": 32.63, "density_g_per_cm3": 7.36, "formation_energy_eV_per_atom": -1.118, "band_gap_eV": 0.96, "least_direct_gap_eV": 1.93, "magnetic_order": "none"}, "structure": {"cell": {"a": 4.014, "c": 7.015}, "sites": [["Hf", "1a", 0, 0, 0], ["Te", "2d", "1/3", "2/3", 0.2456]], "relaxed_in": "r²SCAN0", "starting_structure": "a calculated one from the Materials Project", "before_relaxation": {"space_group": "P-3m1", "cell": {"a": 3.992, "c": 7.032}, "sites": [["Hf", "1a", 0, 0, 0], ["Te", "2d", "1/3", "2/3", 0.2473]]}}, "notes_on_the_results": {"notes": ["Relaxed HfTe₂: space group P-3m1, 3 atoms in the primitive cell, 32.63 Å³ per atom, 7.36 g/cm³", "Neighbours: Hf has 6 Te at 2.89 Å [HfTe₆ octahedron]. Te has 3 Hf at 2.89 Å.", "The strongest bonds, judged by their lengths, form layers, and the shortest contact between those is Te–Te at 4.26 Å.", "Formation energy: −1.118 eV per atom, from hcp Hf (space group P6_3/mmc) and trigonal Te (space group P3_121).", "Magnetism: no moments. No lower state with moments came from a search in r²SCAN.", "r²SCAN0 began from r²SCAN's result, and ran on a coarser k-mesh. r²SCAN makes this crystal a metal, unlike r²SCAN0, so it can't correct the energy for that mesh, which may leave it off by up to about 20 meV per atom.", "r²SCAN had relaxed the crystal to 32.53 Å³ per atom.", "Band gap (r²SCAN0): 0.96 eV, indirect, from Γ to L. The least direct gap is 1.93 eV, at Γ. Spin–orbit coupling, which is left out, may narrow this gap. In our tests on 257 tellurides, pooled over methods from PBE and r²SCAN to hybrids and G₀W₀, it took 0.2 eV off the gap in the median, and up to 0.6. On this structure r²SCAN has no gap. r²SCAN0 is meant for wide gaps. In our tests, those that it put under 5 eV were 0.8 eV too wide on average."], "on_the_method": {"caveats": ["On this structure r²SCAN has no gap. r²SCAN0 is meant for wide gaps. In our tests, those that it put under 5 eV were 0.8 eV too wide on average."]}}, "run_times": {"this_calculation": ["r²SCAN single point, 6 runs (3 atoms): from 4 s (375 k-points, light settings) to 14 s (2,890 k-points) on 4 vCPUs (AMD EPYC), summing to 46 s.", "r²SCAN relaxation (3 atoms, 450 k-points, 8 steps): 16 s on 4 vCPUs (AMD EPYC).", "r²SCAN relaxation (3 atoms, 2,890 k-points, 4 steps): 13 s on 16 vCPUs (AMD EPYC).", "r²SCAN0 relaxation (3 atoms, 288 k-points, 6 steps): 43 s on 16 vCPUs (AMD EPYC).", "r²SCAN single point with band energies, 2 runs (3 atoms, 576 k-points): 5 s (bands at 26 k-points) and 8 s (bands at 274 k-points) on 4 vCPUs (AMD EPYC).", "r²SCAN single point with band energies (3 atoms, 576 k-points, bands at 915 k-points): 7 s on 16 vCPUs (AMD EPYC).", "r²SCAN0 single point (3 atoms, 196 k-points): 8 s on 16 vCPUs (AMD EPYC).", "r²SCAN0 single point with band energies (3 atoms, 196 k-points, bands at 2 k-points): 18 s on 16 vCPUs (Intel Xeon).", "Together these used 29 vCPU-minutes."]}}